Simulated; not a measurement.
{"formula": "Ni3(BO3)2", "space_group": "Pnnm", "property": "the electronic and static permittivities, Born charges and optical vibrations at Γ", "method": {"name": "the dielectric response, starting from the crystal as relaxed in PBEsol", "program": "our DFT code", "run_in": "PBEsol", "as_run": ["Our DFT code calculated the response to a field and the vibrations at Γ by perturbation theory in PBEsol, for the relaxed crystal, in its magnetic order and averaged over that order's domains."], "by_quantity": ["birefringence: PBEsol, of the electrons alone, at long wavelengths; in size", "refractive index: PBEsol, of the electrons alone, at long wavelengths"], "in_general": "Perturbation theory gives the electronic permittivity and, except in most magnets, the Born charges. Where it can't take the ground state's functional, another stands in. Harmonic vibrations give the ions' part. Against measurements, r²SCAN's electronic permittivity was typically 5% off (HSE06's 2%), at worst 31% high or 66% low, and the top frequency 3%. Across 120 crystals, r²SCAN's static permittivity was typically 4% off below 20, and 21% above. Our DFT code gives the electrons' response and force constants. A repeat uses VASP. Our own scripts take slopes where runs give only forces or Berry phases, impose symmetry and sum rules, find the modes, and apply Gonze and Lee's formulas.", "caveats": ["In our tests r²SCAN's ε∞ was 7% above measurement in GaAs, but 29% in Cu₂O, whose band edge has d states."]}, "notes": ["Our DFT code calculated the response to a field and the vibrations at Γ by perturbation theory in PBEsol, for the relaxed crystal, in its magnetic order and averaged over that order's domains."], "caution": "Some of these results are doubtful; see the notes after them.", "structure": {"cell": {"a": 4.413, "b": 5.365, "c": 8.23}, "sites": [["Ni", "2a", 0, 0, 0], ["Ni", "4f", 0, 0.5, 0.1833], ["B", "4g", 0.4584, 0.2537, 0], ["O", "4g", 0.2419, 0.6747, 0], ["O", "8h", 0.2028, 0.7004, 0.3579]], "relaxed_in": "PBEsol", "starting_structure": "a measured one from the Crystallography Open Database"}, "values": {"electronic_permittivity": 7.43, "static_permittivity": 10.8, "refractive_index": 2.726, "birefringence": 0.195, "lowest_optical_vibration_at_Γ_in_cm⁻¹": 129, "highest_vibration_at_Γ_without_the_longitudinal_shift_in_cm⁻¹": 1245, "highest_vibration_at_Γ_with_the_longitudinal_shift_in_cm⁻¹": 1313}, "notes_on_the_results": {"notes": ["Electronic permittivity ε∞, with the ions held: 8.07 along a, 7.21 along b and 7.00 along c, with a mean of 7.43. Well below the gap and above the vibrations, the mean gives a refractive index of 2.726, and the birefringence is 0.195. In PBEsol, whose gaps are usually too narrow, the least direct gap is only 0.94 eV, so the index and the figures that follow from it may be too large. In our tests r²SCAN's ε∞ was 7% above measurement in GaAs, but 29% in Cu₂O, whose band edge has d states.", "Born charges in e, as means over directions: Ni1 +1.79 (principal values +1.06, +1.88 and +2.43), Ni2 +1.96 (principal values +1.71, +2.00 and +2.17), B +2.31 (principal values +1.16, +2.17 and +3.58), O1 −1.88 (principal values −2.74, −1.65 and −1.24), O2 −1.64 (principal values −2.02, −1.51 and −1.39).", "Static permittivity, with the ions free and the cell held: 12.0 along a, 10.9 along b and 9.51 along c, with a mean of 10.8. Of the 3.38 that the ions add to the mean, 0.43 comes from the vibration at 333 cm⁻¹ (kinetic energy 52% Ni and 40% O), 0.41 from that at 309 cm⁻¹ (55% O, 29% Ni and 17% B) and 0.37 from that at 344 cm⁻¹ (55% O and 38% Ni). The lowest vibration that adds 0.1 or more is at 251 cm⁻¹ (88% Ni), and adds 0.14. The polar vibrations' mean frequency, weighted by what each adds and taken over inverse squares, is 386 cm⁻¹. That leaves out those under 251 cm⁻¹, which together add only 0.08.", "Optical vibrations at Γ, without the longitudinal shift, run from 129 to 1245 cm⁻¹, and number 63. The lowest one's kinetic energy is 57% Ni and 36% O, and the highest one's 73% B and 27% O. With the field that a long polar wave brings, the highest frequency in any direction is 1313 cm⁻¹."], "on_the_method": {"caveats": ["In PBEsol, whose gaps are usually too narrow, the least direct gap is only 0.94 eV, so the index and the figures that follow from it may be too large."]}}, "run_times": {"this_calculation": ["Our DFT code, PBEsol DFPT Γ-point phonons, permittivity and Born charges with their ground state (44 atoms, 60 k-points, 72-point k-mesh for the field's response in a reduced basis, spin-polarised): 3.3 h on 32 vCPUs (Intel Xeon)."]}}